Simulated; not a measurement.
{"formula": "NbVRh2", "space_group": "P4/mmm", "property": "orbital make-up of the electronic states", "method": {"name": "r²SCAN, with Löwdin's projections of the states", "program": "our DFT code", "known_error": "In our tests on 61 crystals, our DFT code and VASP agreed within 0.05 eV on a centre and 1 point on a share nine times in ten, but another choice of orbitals often changes a share by 10 to 60% of itself, and typically moves a centre by 0.1 eV, or by 0.3 for an early metal's d and 0.7 for a metal's p."}, "notes": ["Our DFT code projects the states on free atoms' orbitals, made orthogonal by Löwdin's method, and our own script averages over energy, so counts and shares are approximate.", "A shell's centre is the mean energy of the middle 80% of its filled states, over all its element's atoms, and its marks are the means around their 10% and 90% points. Its count includes its share of the bonds, so a formally empty shell has one too.", "Energies are from the Fermi level, and states are counted down to −12 eV, or −17 for Nb 4d and V 3d. A shell may have gaps between its marks, so its centre is a mean and needn't be a level. Weight in a distant band can pull a mark far out, and the centre too.", "Densities of states are of both spins, and are converged to about 5%, except beside narrow peaks and in dips. Those at the Fermi level are averaged over about 0.1 eV, so beside a steep edge they take in its tail.", "The rest of the states lies in shells that aren't named, such as most elements' outer s, or in no orbital, as between the atoms. Most metals' empty p shells aren't projected on, so their neighbours' counts and shares take in part of that weight.", "The remaining notes are on the crystal's structure and ground state.", "r²SCAN can give a metal moments that are too large, or that the real one lacks, and can choose the wrong order."], "caution": "The crystal's structure or ground state is in some doubt; see the notes after the results.", "values": {"filled_shells": {"Nb 4d": {"electrons_per_atom": 4.2, "centre_eV": -2.47, "lower_mark_eV": -4.9, "upper_mark_eV": -0.5}, "V 3d": {"electrons_per_atom": 3.8, "centre_eV": -2.4, "lower_mark_eV": -4.9, "upper_mark_eV": -0.4}, "Rh 4d": {"electrons_per_atom": 8.2, "centre_eV": -3.3, "lower_mark_eV": -5.0, "upper_mark_eV": -1.4}}, "states_at_the_fermi_level_per_eV_per_atom": 0.56, "mean_states_per_eV_per_atom_in_ranges_from_the_fermi_level": {"−1.5 to 0 eV": 0.92, "−0.3 to 0 eV": 0.61, "0 to 0.3 eV": 0.61, "0 to 1.5 eV": 1.16}, "shares_at_the_fermi_level_percent": {"V 3d": 36, "Nb 4d": 29, "Rh 4d": 23, "the rest": 11}, "states_at_the_fermi_level_per_eV_per_atom_of_its_element": {"Nb 4d": 0.65, "V 3d": 0.81, "Rh 4d": 0.26}}, "structure": {"cell": {"a": 2.822, "c": 7.334}, "sites": [["Nb", "1a", 0, 0, 0], ["V", "1b", 0, 0, 0.5], ["Rh", "2h", 0.5, 0.5, 0.2741]], "relaxed_in": "r²SCAN", "starting_structure": "a calculated one from the Alexandria database"}, "ground_state": {"method": "r²SCAN", "program": "our DFT code", "energy_above_hull_meV_per_atom": 11, "magnetic_order": "antiferromagnetic"}, "notes_on_the_results": {"notes": ["Within 1.5 eV of the Fermi level the density of states, per eV and atom and averaged over about 0.1 eV, is highest (1.52) at +1.25 eV. Within 1.5 eV of the Fermi level it is lowest (0.55) at +0.10 eV.", "The remaining notes are on the crystal's structure and ground state.", "In its magnetic order, a distortion shifts atoms by up to 0.05 Å, which is averaged out in the structure that is given."]}, "run_times": {"this_property": ["Our DFT code, r²SCAN single point with density of states (16 atoms, 260 k-points, 1,242-point k-mesh for the density of states, spin-polarised): 78 s on 16 vCPUs (AMD EPYC)."]}}